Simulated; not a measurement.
{"series": "Knocking atoms off amorphous HfO₂ with 6.7 OH per nm², then modified (OH replaced by F: 6 in the cell, or 5.0 per nm²), along the normal", "what_changes": "the kicked atoms", "about": "These values are gathered from the members' own records, and the series may have further members that aren't given here. A pair of members is compared in the methods that have both. The methods disagree on it if two put it in opposite orders, each by more than any stated margin, and it's otherwise too close to tell if one is within that margin. Signs are counted likewise. A percentage is null where the mean size is within the margin. Agreement between methods doesn't show that they're right.", "quantities": [{"quantity": "the least kick that takes it off, in eV", "methods_and_checks": ["Molecular dynamics in r²SCAN in VASP, on few k-points, with each threshold found to within 3%. Where surfaces are compared, each has one site, chosen for its few bonds to the host, and beside a foreign atom if any is. It needn't be the easiest site. A group's atoms all get the same velocity, and the threshold for a recoil of just one of them could be quite different. A sample was searched again in other functionals. Three thresholds in r²SCAN were checked against electron-beam damage. A threshold's largest part is the energy to free an atom, which was checked by 24 elements' cohesive energies, without zero-point or spin–orbit terms. In r²SCAN those are a mean of 0.36 eV (6%) off, and the differences between elements 0.51 eV (25%), of which 94% have the right sign. The three thresholds meet the marks that were set beforehand, and those differences miss theirs, of 20%. Neither check has a surface of this sort, so it's unchecked."], "members": [{"member": "HfF from atom 63, with 5 bonds to F and O", "note": "HfF₂O(OH) leaves.", "r²SCAN": 16.6}, {"member": "HfF from atom 72, with 6 bonds to Hf and O", "note": "HfF₂O leaves. Its own record lists doubts.", "r²SCAN": 26.0}, {"member": "HfF from atom 84, with 7 bonds to Hf and O", "note": "HfFO₂ leaves. It probably has to squeeze past another atom. Its own record lists doubts.", "r²SCAN": 27.8}, {"member": "HfF₃ from atom 63, with 5 bonds to Hf and O", "note": "HfF₃(OH) leaves. Its own record lists doubts.", "r²SCAN": 11.2}]}, {"quantity": "the frozen removal energy, in eV", "methods_and_checks": ["In VASP, on few k-points. The energy to take the kicked atoms far away with every atom frozen, theirs and the slab's, as single points on the r²SCAN structure. The slab and the free atoms are each neutral, and each the lowest that a few starting spins led to. The other methods start from r²SCAN's electronic states, and only rVV10 has long-range dispersion. Nothing relaxes, so it's more than a desorption energy. It can't be measured."], "members": [{"member": "HfF from atom 63, with 5 bonds to F and O", "r²SCAN": 20.32, "r²SCAN+rVV10": 20.59, "PBEsol": 20.1, "RPBE": 18.09, "HSE06": 20.49}, {"member": "HfF from atom 72, with 6 bonds to Hf and O", "note": "Its own record lists doubts.", "r²SCAN": 19.92, "r²SCAN+rVV10": 20.34, "PBEsol": 19.69, "RPBE": 17.26, "HSE06": 19.84}, {"member": "HfF from atom 84, with 7 bonds to Hf and O", "note": "Its own record lists doubts.", "r²SCAN": 21.35, "r²SCAN+rVV10": 21.75, "PBEsol": 20.91, "RPBE": 18.41, "HSE06": 21.43}, {"member": "HfF₃ from atom 63, with 5 bonds to Hf and O", "note": "Its own record lists doubts.", "r²SCAN": 15.67, "r²SCAN+rVV10": 16.06, "PBEsol": 15.05, "RPBE": 13.02, "HSE06": 15.58}], "agreement": {"margin": 0.1, "all methods": {"on_each_member's_sign": {"agree": 4, "disagree": 0}, "on_each_pair's_order": {"agree": 6, "disagree": 0}}, "r²SCAN+rVV10 against r²SCAN": {"on_each_member's_sign": {"agree": 4, "disagree": 0}, "on_each_pair's_order": {"agree": 6, "disagree": 0}, "mean_difference": 0.37, "mean_absolute_difference_as_percent_of_the_mean_size": 1.9, "mean_absolute_difference_in_changes_between_members_as_percent_of_their_mean_size": 2.6}, "PBEsol against r²SCAN": {"on_each_member's_sign": {"agree": 4, "disagree": 0}, "on_each_pair's_order": {"agree": 6, "disagree": 0}, "mean_difference": -0.377, "mean_absolute_difference_as_percent_of_the_mean_size": 2.0, "mean_absolute_difference_in_changes_between_members_as_percent_of_their_mean_size": 8.1}, "RPBE against r²SCAN": {"on_each_member's_sign": {"agree": 4, "disagree": 0}, "on_each_pair's_order": {"agree": 6, "disagree": 0}, "mean_difference": -2.62, "mean_absolute_difference_as_percent_of_the_mean_size": 13.6, "mean_absolute_difference_in_changes_between_members_as_percent_of_their_mean_size": 12.3}, "HSE06 against r²SCAN": {"on_each_member's_sign": {"agree": 4, "disagree": 0}, "on_each_pair's_order": {"agree": 6, "disagree": 0}, "mean_difference": 0.02, "mean_absolute_difference_as_percent_of_the_mean_size": 0.5, "mean_absolute_difference_in_changes_between_members_as_percent_of_their_mean_size": 5.4}}}]}